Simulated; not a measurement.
{"formula": "Ca3Mg3In2Ga", "space_group": "P-62m", "property": "plasma frequency and Fermi velocity", "method": {"name": "r²SCAN", "program": "The DFT code and BoltzTraP2 26.3.1", "known_error": "In our tests on 28 metals, its plasma frequencies missed the measured ones by 13% in the median and were mostly too high, most of all in the magnets Fe and FeSn, at 1.7 and 2.6 times the measured."}, "notes": ["BoltzTraP2 interpolated the bands from 1232 irreducible k-points. The sums over the Fermi surface are at 300 K, without spin–orbit coupling. The plasma frequency is Drude's, unscreened. All electrons are taken to have one mean free path λ, which isn't calculated. Correlations that make electrons heavier are left out."], "structure": {"cell": {"a": 7.953, "c": 4.324}, "sites": [["Ca", "3f", 0.4052, 0, 0], ["Mg", "3g", 0.7637, 0, 0.5], ["In", "2d", "1/3", "2/3", 0.5], ["Ga", "1a", 0, 0, 0]], "relaxed_in": "r²SCAN", "starting_structure": "a calculated one from the Open Quantum Materials Database"}, "values": {"plasma_frequency_eV": 4.06, "rms_fermi_velocity_1e5_m_per_s": 5.35, "resistivity_times_mean_free_path_1e-16_ohm_m2": 17.0, "lowest_plasma_frequency_eV": 3.31, "highest_plasma_frequency_eV": 5.25, "resistivity_times_mean_free_path_along_best_axis_1e-16_ohm_m2": 11.5, "resistivity_times_mean_free_path_along_worst_axis_1e-16_ohm_m2": 22.4}, "ground_state": {"method": "r²SCAN", "program": "dft", "energy_above_hull_meV_per_atom": 0, "magnetic_order": "none"}, "notes_on_the_results": {"notes": ["The plasma frequency is 3.31 eV in the ab plane and 5.25 along c, with a root mean square of 4.06. On their own k-mesh, these sums have 0.58 states per eV and atom at the Fermi level.", "The resistivity times λ is 22.4 × 10⁻¹⁶ Ω m² in the ab plane and 11.5 along c, with a harmonic mean of 17.0."]}, "run_times": {"this_property": ["r²SCAN single point with band energies (9 atoms, 225 k-points, bands at 42 k-points): 24 s on 4 vCPUs (AMD EPYC).", "r²SCAN single point with band energies, 8 runs (9 atoms, 225 k-points): from 14 s (bands at 209 k-points) to 51 s (bands at 1,232 k-points) on 16 vCPUs (AMD EPYC), summing to 3.2 min.", "BoltzTraP2, band interpolation and Boltzmann transport, 5 runs (9 atoms, 6 bands): from 5 s (42 irreducible k-points) to 14 s (1,232 irreducible k-points) on 4 vCPUs (Intel Xeon), summing to 36 s.", "Together these used 55 vCPU-minutes."]}}